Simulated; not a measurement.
{"formula": "ZrRh3", "space_group": "Pm-3m", "property": "the elastic constants, and the bulk, shear and Young's moduli, in a hybrid", "method": {"name": "small strains in a hybrid, starting from the crystal as relaxed in PBE0", "program": "dft", "run_in": "PBE0", "as_run": ["The DFT code strained the relaxed crystal in PBE0. Its stresses are corrected for a coarse k-mesh by runs of r²SCAN. r²SCAN has next to no gap there, so that correction is rough. With unscreened exchange a metal's shear constants may be further off."], "in_general": "The crystal is strained slightly along each independent direction, in the hybrid that relaxed it and its own magnetic order. Each cell's atoms are relaxed on a coarse k-mesh, and r²SCAN's change of stress on a fine one corrects for that, except in a magnetic or correlated insulator, or where a strain nearly closes r²SCAN's gap. The moduli are Hill's means at 0 K. The DFT code relaxes the crystal and each strained cell's atoms, and gives the stresses. Our own scripts combine them and fit the constants.", "caveats": ["Those differ slightly, which adds to the error of any difference between the runs, and can by itself fail a check."]}, "caution": "Some of these results are doubtful; see the notes after them.", "values": {"bulk_modulus_in_GPa": 240, "shear_modulus_in_GPa": 137, "Young's_modulus_in_GPa": 346}, "structure": {"cell": {"a": 3.911}, "sites": [["Zr", "1a", 0, 0, 0], ["Rh", "3c", 0, 0.5, 0.5]], "relaxed_in": "PBE0", "starting_structure": "a measured one from the Crystallography Open Database"}, "notes_on_the_results": {"notes": ["The DFT code strained the relaxed crystal in PBE0. Its stresses are corrected for a coarse k-mesh by runs of r²SCAN. r²SCAN has next to no gap there, so that correction is rough. With unscreened exchange a metal's shear constants may be further off.", "Elastic constants in GPa (atoms relaxed under strains of about 2%): C₁₁ = 377, C₁₂ = 171, C₄₄ = 166.", "A polycrystal, by Hill's mean: bulk modulus 240 GPa, shear modulus 137 GPa, Young's modulus 346 GPa, Poisson's ratio 0.26.", "With 686 k-points on the coarse mesh in place of 500, the bulk and shear moduli are 240 and 136 GPa, and single strains' stiffnesses move by up to 3%.", "Held at the hybrid's lattice and not its own, and with its atoms relaxed, r²SCAN gives a bulk modulus of 245 GPa and a shear modulus of 126 GPa."], "on_the_method": {"caveats": ["With 686 k-points on the coarse mesh in place of 500, the bulk and shear moduli are 240 and 136 GPa, and single strains' stiffnesses move by up to 3%."]}}, "run_times": {"this_calculation": ["r²SCAN relaxation in a fixed cell for the elastic constants, 3 runs (4 atoms, 19×19×19 k-mesh, 1 step): 12 to 24 s each on 16 vCPUs (Intel Xeon), summing to 58 s.", "PBE0 relaxation in a fixed cell for the elastic constants, 2 runs (4 atoms, 500 k-points, 1 step): 80 s to 2.1 min each on 16 vCPUs (Intel Xeon).", "r²SCAN single point for the elastic constants, 4 runs (4 atoms): from 5 s (500 k-points) to 6 s (686 k-points) on 4 vCPUs (AMD EPYC), summing to 21 s.", "r²SCAN single point for the elastic constants, 2 runs (4 atoms, 19×19×19 k-mesh): 14 to 19 s each on 16 vCPUs (Intel Xeon).", "PBE0 single point for the elastic constants, 2 runs (4 atoms, 686 k-points): 2.0 to 3.4 min each on 16 vCPUs.", "Together these used 2.8 vCPU-hours."]}}